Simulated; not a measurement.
{"formula": "PdCrO2", "space_group": "R-3m", "property": "barrier to an atom's migration", "of": {"atom": "O", "mechanism": "vacancy", "path": "the easiest"}, "method": {"name": "r²SCAN+U (U = 1 eV on Cr) in a supercell, on paths from nudged elastic bands in the learned potential PET-OMat", "program": "The DFT code, with UPET 0.3.1 and ASE 3.30 for the paths", "known_error": ""}, "notes": ["The barrier is the least energy, above the lowest form of one isolated vacancy, at which the hops that were found join into an endless path. The energy to make the vacancy, its binding to other defects, and zero-point motion are left out.", "The supercell has 64 atoms and repeats every 9.1 Å, with the crystal's lattice held. The vacancy is neutral, since the crystal comes out as a metal. If the real one has a gap, its vacancy may be charged, and have another barrier.", "The potential's own figures and the size corrections come from structures that the learned potential PET-OMat relaxed and DFT didn't. The potential was trained on PBE.", "Each energy has its own size correction, for the strain between the defect and its periodic copies, which the potential finds in a cell of 256 atoms.", "The search follows a limited number of forms and hops, and can miss a lower path.", "Fixed settings of the search for hops, unless a run says otherwise: BFGS relaxes the defect's forms to 0.015 eV/Å or for 150 steps, whichever comes first. Each hop is first relaxed halfway along, in up to 5 of the roomiest ways past the atoms in between. Only hops that may bear on a barrier, and a few more, get a band, by one of those ways. Another way gets one only if its middle lies below that band's top, so a lower way can be missed. A band starts with 5 to 9 images between its ends, and has springs of 1 eV/Å² and the improved tangent. FIRE moves it to 0.3 eV/Å or for 25 steps, and then, with its top image climbing and looser limits for the others, to 0.04 eV/Å or for 80 steps. A band that passes a resting place is split there. A top image that hasn't settled is then moved on its own, by BFGS. A hop is given up if its ends relax to other places, if over 0.12 eV/Å is left on its top image, or if an atom jumps over 2.2 Å between images. In a larger cell BFGS relaxes each form and saddle to 0.01 eV/Å or for 110 steps, with a saddle kept from moving along its unstable mode, or along its band if none is found. It counts as lost there if its fastest atom's distance to one of its 4 nearest neighbours changes by over 0.3 Å. Any band still running 120 minutes into the search is stopped, and so is any relaxation at 180 minutes.", "Fixed settings of the denser bands in PET-OMat: up to 12 hops that still have no saddle, and may decide the easiest path or the barrier that was asked for, get such bands from two starts, and keep the lower. Those have 7 to 35 images between their ends, whatever number the run has set, and springs of 5 eV/Å². FIRE moves them whole for up to 250 steps, and only then do their top images climb, by BFGS. They are given up 220 minutes into the search, and in this potential the search's other two limits on time are 180 minutes longer than usual.", "Fixed settings of DFT's correction of a hop: it takes up to 10 quasi-Newton steps, which start from the potential's force constants and move no atom over 0.2 Å. They end once the next is predicted to change the energy by under 0.02 eV, or 0.06 after the last that is allowed, and that change is added. A saddle whose first forces reach 0.15 eV/Å (rms) is also tested by a step off it, if any step is left.", "The remaining notes are on the crystal's structure and ground state.", "A non-collinear magnetic order, of which none was calculated, may be lower.", "r²SCAN+U can choose the wrong magnetic order, or give one to a crystal that really has none."], "caution": "Some of these results are doubtful; see the notes after them.", "values": {"barrier_eV": 3.46, "path_crosses_the_crystal": "in the ab plane", "hops_calculated_in_DFT": [{"between": "two O sites", "length_Å": 2.93, "direction": "along a", "saddle_above_the_lowest_form_eV": 3.46}], "neighbours_of_the_moving_atom": {"at_the_limiting_saddle": "1 Cr at 1.82 Å and 2 Pd at 2.02 to 2.21 Å", "nearest_other_atom_there": "Cr at 2.36 Å", "nearest_Cr_there_had_they_not_moved": "1.73 Å", "nearest_Cr_when_it_is_on_its_lattice_site": "3 at 1.97 Å"}, "size_correction_in_the_barrier_eV": -0.03, "by_the_learned_potential_alone": {"barrier_eV": 2.96, "energies_along_the_limiting_hop_without_size_correction_eV": [0.0, 0.9, 2.3, 2.99, 2.27, 0.86, 0.0], "limiting_hop_bows_by_Å": 0.4}}, "structure": {"cell": {"a": 2.929, "c": 18.145}, "sites": [["Pd", "3a", 0, 0, 0], ["Cr", "3b", 0, 0, 0.5], ["O", "6c", 0, 0, 0.1106]], "relaxed_in": "r²SCAN+U (U = 1 eV on Cr)", "starting_structure": "a calculated one from the Materials Project"}, "ground_state": {"method": "r²SCAN+U", "program": "dft", "energy_above_hull_meV_per_atom": 0, "magnetic_order": "antiferromagnetic"}, "notes_on_the_results": {"notes": ["The supercell's net moment is 0.0 μB with the vacancy at rest, and 0.1 at the saddle. Each was started from one pattern of spins, and other states of the spins or orbitals, which weren't searched, could shift the barrier. With a U and so small a gap there are many such states, so the two cells may have ended in unlike ones.", "On the potential's vacancy and saddle, r²SCAN+U found forces of 0.17 eV/Å (rms). Relaxing them in r²SCAN+U moved atoms by up to 0.42 Å. That took 1 step for the vacancy and 3 steps for the saddle.", "Of 5 candidate hops, the potential has a finished band for 4. The search dropped 1 of the 5 beforehand, for lying over about 5 eV halfway or for sliding to another resting place. With no correction for the cell's size, it has the limiting hop's top at 2.99 eV. The lowest hops that this calculation left to the potential are one of 2.64 Å, with its top at 3.83 eV; one of 4.02 Å along c, at 3.92 eV; one of 4.97 Å, at 4.55 eV.", "No barrier is given for all three directions, since two of the vacancy's supercells ended in different magnetic states, with net moments of 0.0 and 1.6 μB.", "To the potential this lattice is squeezed, with a mean pressure of 8.5 GPa, which can shift its own values. PET-OMat learned the oxides and fluorides of Cr with a Hubbard U. PET-OMat takes no spins as input, and learned mostly from parallel ones.", "In the supercell the potential has 2.99 eV for the saddle that limits its own easiest path, and on the same structures, with no atom moved, a second potential, MACE-MPA-0, has 2.37 eV.", "The remaining notes are on the crystal's structure and ground state.", "In its magnetic order, a distortion strains the crystal by up to 0.4% and shifts atoms by up to 0.02 Å, which is averaged out in the structure that is given.", "The crystal comes out as a metal with its U, which suits insulators: a U favours moments, and an order of charges or orbitals that would open a gap can be missed."]}, "run_times": {"this_property": ["The learned potential PET-OMat, relaxations and nudged elastic bands for a vacancy's hops, then single points of the smaller cell in MACE-MPA-0 (63 atoms, at least 4 paths, minima and saddles relaxed again with 255 atoms): 9.4 min on 16 vCPUs (AMD EPYC).", "The learned potential PET-OMat, finite-difference Hessian to precondition DFT's steps, 2 runs (63 atoms): 50 to 51 s each on 4 vCPUs (AMD EPYC).", "r²SCAN+U single point, 7 runs (63 atoms, 80 k-points, spin-polarised): 4.7 to 7.7 min each on 16 vCPUs (AMD EPYC), summing to 42 min.", "Together these used 14 vCPU-hours."]}}